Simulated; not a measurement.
{"formula": "Ca3Al2N4", "space_group": "C2/c", "property": "point defect", "of": {"defect": "C on N's site", "site": ["N", "8f", 0.1221, 0.319, 0.0194]}, "method": {"name": "HSE06 supercell at one k-point, with the atoms held where r²SCAN left them after a search in PBEsol, and corrected for its size", "program": "VASP 6.6.1, with our DFT code for the band gap and the permittivities, and pydefect 0.10.1 for the correction", "known_error": "Only two deep acceptors' levels were checked, which were 0.06 and 0.13 eV deeper than measured."}, "notes": ["Each charge's spin was chosen in PBEsol, at a k-point that splits degenerate levels, so a higher one may be the true one. Only the nearest neighbours are listed, so longer bonds may be left out.", "The remaining notes are on the crystal's structure and ground state.", "The gap in r²SCAN is typically 20 to 30% too narrow, by our tests."], "caution": "Some of these results are doubtful; see the notes after them.", "structure": {"cell": {"a": 10.553, "b": 8.23, "c": 5.495, "beta": 92.14}, "sites": [["Ca", "4e", 0, 0.1014, 0.25], ["Ca", "8f", 0.1157, 0.362, 0.546], ["Al", "8f", 0.2047, 0.1187, 0.912], ["N", "8f", 0.1221, 0.319, 0.0194], ["N", "8f", 0.1632, 0.0734, 0.5817]], "relaxed_in": "r²SCAN", "starting_structure": "a measured one from the Crystallography Open Database"}, "values": {"host_band_gap_eV": 3.75, "stable_charges": [1, 0, -1], "transition_levels": [{"charges": "+1/0", "above_valence_band_eV": 0.46, "below_conduction_band_eV": 3.29}, {"charges": "0/-1", "above_valence_band_eV": 1.4, "below_conduction_band_eV": 2.35}]}, "ground_state": {"method": "r²SCAN", "program": "our DFT code", "energy_above_hull_meV_per_atom": 0, "magnetic_order": "none"}, "notes_on_the_results": {"notes": ["Charges from +1 to −1 were calculated, in a supercell of 72 atoms whose images lie 9.9 Å apart. There, at one mean-value k-point, away from Γ, VASP relaxed eight defect structures with PBEsol, and then, with r²SCAN, the best at each charge that the defect held. A relaxation stops, often at its first step in the second functional, once it is predicted to gain under 4 meV more in the first or 8 meV in the second, and that gain is counted. One that runs out of steps may have up to 50 meV left. The size correction (after Kumagai and Oba) uses a static permittivity of 15 to 20 by axis. Of two sites it is on the one that is lowest at a charge of −1, by 0.52 eV in PBEsol. Its other charges were started only there, and on another site its levels may differ.", "VASP then ran HSE06 on three of the defect's structures and on the perfect cell, with the atoms held. Those are the states that were stable in r²SCAN or might become so, and the hybrid hasn't tested any other charge. The valence-band top is the perfect cell's highest level, moved by r²SCAN's step from its k-point to the true top, and the gap of 3.7 eV is HSE06's by our DFT code.", "As the Fermi level rises through the gap, the defect's charge goes from +1 to 0, then −1. (+1/0) lies 0.46 eV above the valence-band top and 3.29 eV below the conduction-band bottom. (0/−1) lies 1.40 eV above the valence-band top and 2.35 eV below the conduction-band bottom.", "Counting from the valence-band top, the study from r²SCAN's energies, in the same gap, has (+1/0) at 0.62 eV; (0/−1) at 1.49 eV.", "At a charge of −1, it has 2 Al at 1.97 to 2.02 Å and 5 Ca at 2.50 to 2.74 Å, where N had 2 Al at 1.92 to 1.97 Å and 5 Ca at 2.55 to 2.92 Å. At a charge of 0, with one unpaired electron and 65% of the atoms' spin on one C, it has 2 Al at 2.01 to 2.07 Å and 5 Ca at 2.57 to 2.88 Å, where N had 2 Al at 1.92 to 1.97 Å and 5 Ca at 2.55 to 2.92 Å. At a charge of +1, with two unpaired electrons and 57% of the atoms' spin on one C, it has 2 Al at 2.07 to 2.11 Å and 5 Ca at 2.61 to 2.99 Å, where N had 2 Al at 1.92 to 1.97 Å and 5 Ca at 2.55 to 2.92 Å.", "HSE06 often makes so wide a gap too narrow, by a few tenths of an eV or, in the widest, by over 2 eV, so levels may lie further from one edge or both than is given, and one just inside the true gap may be missed.", "Another form of this crystal is 5 meV per atom lower, so this one may be unstable to a distortion that this supercell can't hold."]}, "run_times": {"this_property": ["Our DFT code, r²SCAN single point (18 atoms, 48 k-points): 7 s on 4 vCPUs (AMD EPYC).", "Our DFT code, HSE06 single point with band energies (18 atoms, 50 k-points, bands at 2 k-points): 86 s on 16 vCPUs (AMD EPYC).", "Our DFT code, r²SCAN single point with band energies (18 atoms, 90 k-points, bands at 4 k-points): 13 s on 4 vCPUs (AMD EPYC).", "Our DFT code, r²SCAN DFPT Γ-point phonons, permittivity and Born charges with their ground state (18 atoms, 72 k-points, further k-points of its own for the field's response): 33 s on 16 vCPUs (AMD EPYC).", "pydefect, finite-size charge corrections, 10 runs: 2 to 3 s each on 4 vCPUs, summing to 21 s.", "Its runs, timed or not, include those on the perfect crystal, and the semilocal search for the defect's structures."]}}